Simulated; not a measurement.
{"formula": "ZnMnSnO4", "space_group": "Imma", "property": "magnetic ground state among collinear orders", "method": {"name": "r²SCAN+U (U = 1.7 eV on Mn)", "program": "dft", "known_error": "On oxides and halides with a U in our tests, it told rightly whether a magnet has a net moment or is an antiferromagnet in 158 of 184, missed measured ordered moments by 0.3 μB on average, and gave an order to 10 of 11 that really have none. Its competing phases and elements may have used any of our builds. Put on one zero, their energies agreed within 0.13 meV per atom in nine of ten, but about one magnetic run in fifty ended in another state."}, "notes": ["The moments are spins alone, and a site's is that within a sphere whose radius is about 0.4 of its atom's shortest bond.", "The values with spin–orbit coupling rest on a further run, with no atom moved and the spins started along c. All the others leave it out.", "In our tests on oxides of divalent Mn or Ni, the gap in r²SCAN with a U was mostly too narrow, by up to 1.8 eV."], "caution": "Some of these results are doubtful; see the notes after them.", "structure": {"cell": {"a": 6.055, "b": 6.308, "c": 8.841}, "sites": [["Zn", "4e", 0, 0.25, 0.6431], ["Mn", "4c", 0.25, 0.25, 0.25], ["Sn", "4a", 0, 0, 0], ["O", "8h", 0, 0.0086, 0.2305], ["O", "8i", 0.2322, 0.25, 0.9992]], "relaxed_in": "r²SCAN+U (U = 1.7 eV on Mn)", "starting_structure": "a calculated one from the Alexandria database"}, "values": {"magnetic_order": "antiferromagnetic", "kind_of_order_is_decided_in_this_method": true, "net_moment_μB_per_formula_unit": 0.0, "site_moments_μB": {"Mn": [4.22, -4.22]}, "with_spin_orbit": {"sizes_of_spin_moments_μB": {"Mn": 4.21}}, "without_it_on_the_same_k_points": {"sizes_of_spin_moments_μB": {"Mn": 4.21}}, "list_of_orders": [{"order": "the ground state's order (spins opposed in all of the Mn–Mn pairs at 3.04 Å, none at 5.42 Å and none at 6.30 Å)", "energy_meV_per_magnetic_atom": -18.9}, {"order": "spins opposed in all of the Mn–Mn pairs at 3.04 Å, half at 5.42 Å and all at 6.30 Å", "energy_meV_per_magnetic_atom": -17.7}, {"order": "spins opposed in all of the Mn–Mn pairs at 3.04 Å, all at 5.42 Å and none at 6.30 Å", "energy_meV_per_magnetic_atom": -15.1}, {"order": "spins opposed in half of the Mn–Mn pairs at 3.04 Å, half at 5.42 Å and all at 6.30 Å", "energy_meV_per_magnetic_atom": -11.7}, {"order": "parallel spins", "energy_meV_per_magnetic_atom": 0}]}, "ground_state": {"method": "r²SCAN+U", "program": "dft", "energy_above_hull_meV_per_atom": 26}, "notes_on_the_results": {"notes": ["By their coarse meshes of k-points, the list's energies can be several meV off.", "The crystal lies 26 meV per atom above another structure of this formula, one from OQMD in space group P4_122.", "Spins are opposed in all of the Mn–Mn pairs at 3.03 Å. The spins form alternating (100) layers, 3.0 Å apart.", "This is the lowest state found from eight collinear starts. The list's distances and energies, per Mn, are from rougher runs with fewer k-points, on the structure relaxed from parallel spins. With the two compared states relaxed and with the full k-points, this state lies 20 meV per Mn below parallel spins. The list leaves out further states, from −10.7 up.", "The electrons with a U may settle in several states, and this is the lowest that a search found in this cell."]}}